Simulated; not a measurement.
{"material": "amorphous SiO₂/largely crystalline HfO₂ with an oxide layer of 75% Sc and 25% P", "family": "dipole layers between amorphous silica and largely crystalline hafnia", "design": {"dopant": "P", "codopant": "Sc", "share": 75}, "added_cations_1e14_per_cm2": {"P": 1.81, "Sc": 5.44}, "method": "Learned potentials made this structure. NEP89 quenched the two films, and PET-MAD relaxed them, and then, with every mass set to 25 u, melted the middle of the stack at 5000 K, held it at 3200 K for 4.5 ps, cooled it to 1400 K in 9 ps and then to 100 K, and relaxed it. r²SCAN at 500 eV (PAW, Γ point, dipole correction) then relaxed it for up to 12 steps, towards 0.12 eV/Å. Atoms tagged 0 stayed where the potentials put them, and those tagged 2 moved as one body. The undoped stacks' and crystalline oxides' values were calculated beforehand in the DFT code, with the same PAW files. A threshold shift is the vacuum step of a blank, which is the same stack with a layer of HfO₂, less this stack's. In trials with P alone, no chain of bonds joined the silica to the hafnia in 3 of 16 cells. The shift of such a cell is that of two separate faces with the oxide between them, and not of a bonded gate stack.", "check_against_measurements": "This method missed its check: for six elements, differences between mean shifts were 0.32 V off, where 0.25 was allowed and predicting no change gives 0.44. That supports a large change's direction, and not its size. The other quantities are unchecked. No measured shift was compared for P. Measured with Sc alone, in other stacks: −0.05 V for a whole film of its oxide, with fixed charge taken out (Adachi et al., ECS Transactions 11(4), 157, 2007).", "limits": "There is no silicon channel, gate metal or fixed charge, and the layer was put at the interface by hand. The potentials have no explicit long-range electrostatics. PET-MAD's energies favour large dipoles more than r²SCAN's do, so it probably exaggerates differences between layers. The slab's free faces can set its gap. The melt's height is fixed by an assumed volume for each oxide, which the added thickness mostly repeats.", "note": "This is one small glass. Its step scatters from glass to glass by 0.6 to 1.2 V, depending on the layer, so only the mean of many is a prediction. A state's shares are as the DFT code divides it among the atoms, and another division would give other shares.", "zero_of_the_shifts": "The blank only adds HfO₂ to HfO₂, which should shift nothing, yet its vacuum step lies 0.26 ± 0.05 V from that of the stack with no layer, for an unknown cause. So the zero of these shifts is unsure by about that much, and those from the blank were mostly more negative than the measured ones. This layer's mean shift is negative from the blank and positive from the stack with no layer, so the calculation doesn't show which way it moves a threshold.", "threshold_shift_of_all_cells_V": {"mean": -0.219, "standard_error": 0.077, "cells": 128, "mean_from_the_stack_with_no_layer": 0.046}, "r2SCAN": {"vacuum_step_hafnia_less_silica_eV": -2.343, "slab_gap_eV": 3.974, "highest_filled_state_shares": {"O": 0.95, "Si": 0.03, "Hf": 0.0, "Sc": 0.02, "P": 0.0}, "lowest_empty_state_shares": {"O": 0.39, "Si": 0.0, "Hf": 0.6, "Sc": 0.0, "P": 0.0}, "threshold_shift_V": 1.241, "largest_force_left_eV_per_angstrom": 0.102, "dopants": {"P": {"effective_coordination_number": 3.98, "oxygen_bond_angstrom": 1.529, "share_of_its_oxygens_on_Si": 0.25, "share_of_its_oxygens_on_Hf": 0.62}, "Sc": {"effective_coordination_number": 4.71, "oxygen_bond_angstrom": 2.06, "share_of_its_oxygens_on_Si": 0.42, "share_of_its_oxygens_on_Hf": 0.47}}, "Si_O_Si_bridges": 42, "oxygens_on_one_Si": 12, "O_O_bonds": 0}, "structure_from_the_learned_potentials": {"cell_angstrom": [10.5, 10.5, 29.0], "elements": "O Si O Si O O Si Si O Si O Si O O O O Si O O O O Si Si O O O Si O O O O O Si O O O O Si O O O O Si O O Si Si Si O O O Si O O Si O O O O O O Si Si O O O O O Si Si Si Si O O O O O Hf O Hf O Hf O O O O Hf O O O Hf O O O Hf Hf O O O O O Hf O O O Hf O O O O O Hf Hf Hf Hf Hf Hf O O Hf O O O O Hf Hf O Hf O O Hf O Hf O O O O Hf Hf Hf O O O O O O Sc O O O O O O O O O Sc Sc Sc P O Sc P O Sc O", "tags": "1100011110000011101010000110011010101000100101000000110010011111111111001212111211112212122112111112212212221221121221222122121222221111221212111111111111111111111111", "positions_angstrom": [[4.847, 10.23, 15.065], [5.851, 2.198, 10.882], [5.775, 4.204, 5.517], [0.482, 7.724, 6.161], [7.397, 4.171, 7.527], [3.215, 4.078, 9.965], [7.17, 10.225, 11.525], [3.144, 0.852, 11.36], [8.522, 4.82, 12.104], [7.151, 4.893, 6.08], [1.87, 5.605, 8.396], [2.647, 4.184, 8.406], [4.549, 8.046, 6.418], [10.038, 4.964, 7.392], [6.761, 2.594, 9.593], [5.34, 5.867, 10.762], [5.743, 7.101, 9.832], [0.224, 9.252, 5.616], [7.285, 7.722, 9.825], [6.677, 8.81, 7.531], [6.878, 1.342, 11.892], [1.114, 0.074, 6.069], [10.056, 5.0, 5.761], [2.691, 8.866, 8.322], [0.391, 0.531, 7.437], [3.359, 5.261, 12.349], [4.23, 4.694, 11.143], [0.072, 7.45, 7.736], [1.223, 1.496, 5.288], [10.111, 5.93, 9.914], [10.411, 3.547, 10.617], [8.544, 4.627, 5.256], [3.096, 8.588, 9.895], [0.797, 4.043, 5.28], [5.268, 3.507, 11.62], [3.434, 2.932, 5.572], [6.976, 10.222, 9.9], [5.918, 7.465, 7.05], [4.088, 4.281, 7.671], [10.306, 6.548, 5.278], [2.784, 9.91, 10.776], [8.363, 1.619, 7.622], [0.286, 5.98, 8.417], [0.494, 5.412, 12.467], [2.669, 10.062, 6.122], [9.486, 8.667, 12.651], [9.507, 0.617, 8.244], [7.537, 9.067, 8.877], [5.611, 6.534, 8.342], [2.092, 7.518, 6.109], [8.942, 9.605, 8.349], [4.738, 3.371, 6.474], [1.785, 1.726, 11.107], [9.982, 1.153, 9.714], [7.131, 2.637, 8.012], [1.788, 3.089, 7.534], [8.817, 7.254, 12.259], [5.706, 2.26, 7.245], [6.842, 6.506, 6.112], [8.767, 5.8, 14.622], [3.506, 0.837, 12.971], [0.178, 1.972, 10.928], [8.095, 6.093, 13.129], [4.71, 8.338, 9.989], [6.611, 6.542, 13.67], [9.904, 1.71, 12.325], [4.5, 1.329, 10.577], [2.309, 7.38, 10.575], [3.948, 0.962, 14.533], [9.993, 4.976, 11.244], [1.808, 2.898, 5.896], [3.081, 8.616, 6.756], [7.09, 0.119, 18.038], [2.008, 8.961, 23.74], [5.676, 2.776, 19.492], [5.508, 8.958, 23.736], [1.797, 7.761, 19.519], [0.285, 6.223, 19.526], [4.176, 8.294, 18.74], [3.759, 2.561, 23.302], [10.09, 3.193, 14.762], [2.218, 9.34, 18.361], [6.986, 5.464, 17.754], [0.908, 2.252, 18.054], [3.761, 4.031, 21.911], [7.26, 4.029, 21.92], [3.977, 1.402, 19.526], [2.017, 6.518, 23.684], [0.585, 5.976, 17.635], [0.258, 4.034, 21.923], [7.257, 2.556, 23.306], [0.2, 10.022, 18.384], [5.481, 0.218, 20.111], [9.007, 6.517, 23.691], [5.301, 4.247, 18.065], [0.079, 1.255, 19.516], [8.53, 0.649, 15.062], [2.128, 0.412, 19.974], [2.038, 5.27, 20.117], [2.012, 3.709, 23.732], [7.262, 1.304, 21.72], [5.518, 9.275, 17.562], [3.766, 6.559, 21.725], [0.25, 1.308, 21.725], [3.867, 0.127, 17.95], [5.511, 5.148, 22.208], [0.256, 9.279, 21.926], [7.261, 6.557, 21.729], [3.785, 5.632, 17.854], [3.757, 9.279, 21.919], [9.006, 3.708, 23.74], [7.437, 6.385, 19.517], [2.156, 2.68, 16.658], [3.759, 7.81, 23.312], [8.702, 9.276, 18.504], [0.258, 7.812, 23.319], [9.008, 5.149, 22.215], [3.626, 2.892, 18.007], [5.509, 1.265, 23.672], [7.258, 7.809, 23.316], [3.757, 1.304, 21.72], [8.86, 0.001, 20.117], [7.26, 9.276, 21.921], [5.51, 6.515, 23.685], [8.792, 2.219, 13.832], [0.256, 2.561, 23.31], [9.224, 7.584, 19.355], [5.509, 10.393, 22.203], [0.26, 6.56, 21.734], [9.006, 8.96, 23.744], [2.006, 10.396, 22.208], [5.506, 3.707, 23.732], [3.578, 6.587, 19.627], [1.88, 4.378, 15.747], [1.349, 6.761, 14.737], [9.024, 5.23, 20.088], [2.006, 1.269, 23.676], [9.006, 10.396, 22.209], [7.236, 1.464, 19.592], [2.011, 5.15, 22.21], [6.181, 2.687, 16.825], [9.004, 1.266, 23.683], [8.936, 2.379, 19.31], [5.476, 5.536, 19.939], [2.617, 1.17, 15.438], [2.293, 8.4, 16.624], [1.741, 8.724, 14.636], [4.733, 2.436, 14.742], [5.874, 7.944, 16.03], [3.378, 8.141, 13.579], [6.21, 9.333, 12.438], [0.253, 10.026, 15.3], [8.81, 8.862, 14.162], [5.442, 4.666, 15.724], [0.575, 8.607, 12.816], [8.759, 9.066, 16.518], [5.29, 8.49, 13.944], [2.158, 6.255, 16.558], [6.894, 6.231, 15.716], [5.9, 3.202, 15.413], [7.081, 3.203, 14.463], [2.157, 6.8, 12.421], [9.267, 9.815, 15.29], [6.879, 8.166, 18.684], [0.248, 5.049, 14.497], [8.748, 9.821, 11.78]]}, "structure_after_r2SCAN": {"cell_angstrom": [10.5, 10.5, 29.0], "elements": "O Si O Si O O Si Si O Si O Si O O O O Si O O O O Si Si O O O Si O O O O O Si O O O O Si O O O O Si O O Si Si Si O O O Si O O Si O O O O O O Si Si O O O O O Si Si Si Si O O O O O Hf O Hf O Hf O O O O Hf O O O Hf O O O Hf Hf O O O O O Hf O O O Hf O O O O O Hf Hf Hf Hf Hf Hf O O Hf O O O O Hf Hf O Hf O O Hf O Hf O O O O Hf Hf Hf O O O O O O Sc O O O O O O O O O Sc Sc Sc P O Sc P O Sc O", "tags": "1100011110000011101010000110011010101000100101000000110010011111111111001212111211112212122112111112212212221221121221222122121222221111221212111111111111111111111111", "positions_angstrom": [[4.781, 10.262, 15.025], [5.837, 2.238, 10.836], [5.775, 4.204, 5.517], [0.482, 7.724, 6.161], [7.397, 4.171, 7.527], [3.208, 4.074, 9.966], [7.145, 10.29, 11.396], [3.157, 0.842, 11.252], [8.476, 4.755, 11.996], [7.151, 4.893, 6.08], [1.87, 5.605, 8.396], [2.647, 4.184, 8.406], [4.549, 8.046, 6.418], [10.038, 4.964, 7.392], [6.77, 2.656, 9.588], [5.341, 5.846, 10.74], [5.729, 7.099, 9.827], [0.224, 9.252, 5.616], [7.259, 7.746, 9.839], [6.677, 8.81, 7.531], [6.913, 1.403, 11.824], [1.114, 0.074, 6.069], [10.056, 5.0, 5.761], [2.691, 8.866, 8.322], [0.391, 0.531, 7.437], [3.358, 5.252, 12.347], [4.221, 4.696, 11.132], [0.072, 7.45, 7.736], [1.223, 1.496, 5.288], [10.071, 5.934, 9.883], [10.43, 3.533, 10.52], [8.544, 4.627, 5.256], [3.079, 8.561, 9.873], [0.797, 4.043, 5.28], [5.246, 3.504, 11.624], [3.434, 2.932, 5.572], [6.888, 10.273, 9.788], [5.918, 7.465, 7.05], [4.088, 4.281, 7.671], [10.306, 6.548, 5.278], [2.761, 9.906, 10.707], [8.363, 1.619, 7.622], [0.286, 5.98, 8.417], [0.435, 5.359, 12.392], [2.669, 10.062, 6.122], [9.429, 8.654, 12.356], [9.507, 0.617, 8.244], [7.537, 9.067, 8.877], [5.611, 6.534, 8.342], [2.092, 7.518, 6.109], [8.942, 9.605, 8.349], [4.738, 3.371, 6.474], [1.817, 1.745, 11.04], [9.991, 1.136, 9.699], [7.131, 2.637, 8.012], [1.788, 3.089, 7.534], [8.793, 7.209, 12.025], [5.706, 2.26, 7.245], [6.842, 6.506, 6.112], [8.61, 5.892, 14.428], [3.543, 0.75, 12.847], [0.213, 1.97, 10.864], [7.995, 6.112, 12.904], [4.688, 8.317, 10.022], [6.497, 6.582, 13.359], [9.938, 1.705, 12.252], [4.516, 1.342, 10.498], [2.283, 7.343, 10.511], [3.887, 0.97, 14.406], [9.965, 4.936, 11.16], [1.808, 2.898, 5.896], [3.081, 8.616, 6.756], [6.881, 0.264, 17.604], [1.817, 9.126, 23.295], [5.46, 2.944, 19.162], [5.318, 9.124, 23.291], [1.591, 7.9, 19.039], [0.094, 6.353, 19.049], [3.978, 8.489, 18.338], [3.568, 2.726, 22.857], [9.946, 3.259, 14.615], [2.013, 9.524, 17.944], [6.835, 5.582, 17.402], [0.775, 2.447, 17.698], [3.57, 4.196, 21.466], [7.07, 4.195, 21.475], [3.786, 1.562, 19.112], [1.826, 6.683, 23.24], [0.368, 6.092, 17.152], [0.067, 4.199, 21.479], [7.067, 2.722, 22.862], [0.001, 10.205, 17.957], [5.293, 0.374, 19.673], [8.817, 6.682, 23.247], [5.109, 4.414, 17.739], [-0.12, 1.418, 19.085], [8.328, 0.714, 14.646], [1.932, 0.553, 19.569], [1.85, 5.439, 19.678], [1.821, 3.875, 23.287], [7.072, 1.47, 21.276], [5.311, 9.454, 17.107], [3.576, 6.724, 21.281], [0.06, 1.473, 21.281], [3.658, 0.307, 17.549], [5.32, 5.313, 21.763], [0.065, 9.444, 21.481], [7.07, 6.722, 21.284], [3.622, 5.814, 17.472], [3.566, 9.444, 21.474], [8.816, 3.873, 23.295], [7.264, 6.57, 19.108], [1.992, 2.796, 16.263], [3.569, 7.975, 22.868], [8.491, 9.431, 18.1], [0.067, 7.978, 22.875], [8.818, 5.314, 21.771], [3.469, 3.054, 17.588], [5.319, 1.43, 23.227], [7.068, 7.974, 22.871], [3.566, 1.469, 21.275], [8.652, 0.174, 19.685], [7.07, 9.442, 21.477], [5.319, 6.68, 23.241], [8.667, 2.366, 13.555], [0.066, 2.726, 22.865], [9.055, 7.734, 18.909], [5.319, 10.558, 21.758], [0.07, 6.725, 21.289], [8.816, 9.125, 23.299], [1.816, 10.561, 21.764], [5.315, 3.872, 23.288], [3.389, 6.789, 19.208], [1.817, 4.527, 15.415], [1.197, 6.899, 14.421], [8.844, 5.387, 19.655], [1.816, 1.434, 23.232], [8.816, 10.562, 21.765], [7.036, 1.639, 19.126], [1.821, 5.315, 21.765], [6.139, 2.834, 16.596], [8.814, 1.431, 23.238], [8.742, 2.534, 18.856], [5.288, 5.707, 19.536], [2.485, 1.186, 15.174], [2.14, 8.563, 16.237], [1.602, 8.892, 14.271], [4.649, 2.441, 14.579], [5.724, 7.96, 15.701], [3.287, 8.206, 13.377], [6.195, 9.438, 12.34], [0.093, 10.185, 14.94], [8.736, 8.878, 13.845], [5.243, 4.728, 15.445], [0.51, 8.656, 12.5], [8.592, 9.196, 16.144], [5.189, 8.505, 13.711], [2.043, 6.437, 16.196], [6.746, 6.276, 15.422], [5.795, 3.29, 15.181], [6.947, 3.351, 14.21], [2.095, 6.736, 12.342], [9.118, 9.92, 14.912], [6.696, 8.319, 18.263], [0.078, 5.142, 14.411], [8.713, 9.82, 11.501]]}, "run_times": ["melt and quench of 2 cells with the learned potential PET-MAD, 64 runs (166 atoms): 2,189 to 5,757 s each on 4 vCPUs (AMD EPYC, Intel Xeon).", "r²SCAN relaxation, 128 runs (166 atoms): 149 to 872 s each on 16 vCPUs (AMD EPYC, Intel Xeon).", "HSE06 single point, 4 runs (166 atoms): 520 to 951 s each on 16 vCPUs (AMD EPYC, Intel Xeon)."]}